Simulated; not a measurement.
{"formula": "ScZn11", "space_group": "I4_1/amd", "property": "electric field gradients and quadrupole couplings", "method": {"name": "r²SCAN", "program": "dft", "known_error": "In our tests on 74 crystals, 83 quadrupole couplings of various elements lay typically 10% from the measured ones, and within 25% four times in five, though small ones can be far off."}, "notes": ["The gradients are for atoms at rest. Vzz is the tensor's principal value of largest size. A coupling is the size of eQVzz/h, for the isotope's tabulated quadrupole moment Q (Stone, IAEA, INDC(NDS)-0833, 2021). A site's number counts its element's sites in the structure's order."], "caution": "Some of these results are doubtful; see the notes after them.", "structure": {"origin_choice": 2, "cell": {"a": 10.359, "c": 6.649}, "sites": [["Sc", "4a", 0, 0.75, 0.125], ["Zn", "4b", 0, 0.25, 0.375], ["Zn", "8d", 0, 0, 0.5], ["Zn", "32i", 0.1209, 0.0462, 0.1746]], "relaxed_in": "r²SCAN", "starting_structure": "a calculated one from the Alexandria database"}, "values": {"sites": {"Sc": {"Vzz_1e21_V_per_m2": -0.29, "asymmetry": 0.0, "Vzz_axis": "along c (towards a neighbouring Zn)", "isotope": "45Sc", "quadrupole_coupling_size_MHz": 1.52, "highest_NQR_line_MHz": 0.326}, "Zn1": {"Vzz_1e21_V_per_m2": -0.72, "asymmetry": 0.0, "isotope": "67Zn", "quadrupole_coupling_size_MHz": 2.11, "highest_NQR_line_MHz": 0.633}, "Zn2": {"Vzz_1e21_V_per_m2": 3.2, "asymmetry": 0.88, "isotope": "67Zn", "quadrupole_coupling_size_MHz": 9.45, "highest_NQR_line_MHz": 2.55}, "Zn3": {"Vzz_1e21_V_per_m2": -1.89, "asymmetry": 0.95, "isotope": "67Zn", "quadrupole_coupling_size_MHz": 5.58, "highest_NQR_line_MHz": 1.49}}}, "ground_state": {"method": "r²SCAN", "program": "dft", "energy_above_hull_meV_per_atom": 21, "magnetic_order": "none"}, "notes_on_the_results": {"notes": ["At Zn1, Zn2 and Zn3, a coarser mesh of k-points may change the gradient by up to a quarter, or by 0.04 × 10²¹ V/m² where it is small.", "Where the asymmetry is near 1, Vzz's sign and axis say little."]}, "run_times": {"this_property": ["r²SCAN single point with electric field gradients, 2 runs (24 atoms): 31 s (256 k-points) and 52 s (640 k-points) on 16 vCPUs (Intel Xeon)."]}}